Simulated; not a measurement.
{"formula": "SrGaIrO5", "space_group": "C2/c", "property": "electric field gradients and quadrupole couplings", "method": {"name": "r²SCAN", "program": "dft", "known_error": "These runs use the DFT code's usual PAW data, as the ground state did."}, "notes": ["The gradients are for atoms at rest. Vzz is the tensor's principal value of largest size. A coupling is the size of eQVzz/h, for the isotope's tabulated quadrupole moment Q (Stone, IAEA, INDC(NDS)-0833, 2021). A site's number counts its element's sites in the structure's order.", "Spin–orbit coupling is left out, which can move the gradients at and beside Ir. In our tests it moved some heavy elements' by next to nothing, and Bi's in Bi₂Se₃ by over half.", "The gradients are those of the magnetic state, whose order, uneven filling of the orbitals or slight distortion can give a site a gradient or an asymmetry that the structure's symmetry forbids. Where it makes a site's atoms differ, the largest is given. An NQR line leaves out the hyperfine field of that order, which would split it.", "The gradient at Ir depends on how its open d shell is filled, which spin–orbit coupling, left out here, can change. In our tests on four salts of Fe with nearly degenerate d orbitals, the splittings were mostly 1.6 to 3 times too large.", "The remaining notes are on the crystal's structure and ground state.", "The magnetic orders were compared without spin–orbit coupling, which is strong on Ir, and can change which is lowest.", "r²SCAN can choose the wrong magnetic order, or give one to a crystal that really has none."], "caution": "The crystal's structure or ground state is in some doubt; see the notes after the results.", "structure": {"cell": {"a": 6.779, "b": 9.277, "c": 7.281, "beta": 114.58}, "sites": [["Sr", "4e", 0, 0.3346, 0.25], ["Ga", "4e", 0, 0.6942, 0.25], ["Ir", "4a", 0, 0, 0], ["O", "4e", 0, 0.0705, 0.25], ["O", "8f", 0.0989, 0.2014, 0.5936], ["O", "8f", 0.2012, 0.4377, 0.9216]], "relaxed_in": "r²SCAN", "starting_structure": "a calculated one from the Alexandria database"}, "values": {"sites": {"Sr": {"Vzz_1e21_V_per_m2": 11.3, "asymmetry": 0.01, "isotope": "87Sr", "quadrupole_coupling_size_MHz": 83.1, "highest_NQR_line_MHz": 13.9}, "Ga": {"Vzz_1e21_V_per_m2": 4.77, "asymmetry": 0.48, "isotope": "69Ga", "quadrupole_coupling_size_MHz": 19.7, "highest_NQR_line_MHz": 10.2}, "Ir": {"Vzz_1e21_V_per_m2": 35.4, "asymmetry": 0.68, "Vzz_axis": "at 84° to its shortest bond (to O)", "isotope": "191Ir", "quadrupole_coupling_size_MHz": 698, "highest_NQR_line_MHz": 375}, "O1": {"Vzz_1e21_V_per_m2": 9.25, "asymmetry": 0.68, "isotope": "17O", "quadrupole_coupling_size_MHz": 5.72, "highest_NQR_line_MHz": 1.6}, "O2": {"Vzz_1e21_V_per_m2": 9.9, "asymmetry": 0.44, "isotope": "17O", "quadrupole_coupling_size_MHz": 6.13, "highest_NQR_line_MHz": 1.77}, "O3": {"Vzz_1e21_V_per_m2": 9.7, "asymmetry": 0.18, "isotope": "17O", "quadrupole_coupling_size_MHz": 6.01, "highest_NQR_line_MHz": 1.79}}}, "ground_state": {"method": "r²SCAN", "program": "dft", "energy_above_hull_meV_per_atom": 27, "magnetic_order": "antiferromagnetic"}, "notes_on_the_results": {"notes": ["By Löwdin's projections in the DFT code, Ir's d orbitals hold 6.73 electrons, and dxy + dx²−y² − (dxz + dyz)/2 − dz² is +0.44, with z along the axis of Vzz. These counts move charge from anions to cations, so they compare only between sites with like neighbours, and to about 0.03 electron. A positive imbalance makes Vzz more positive, but uneven p orbitals, which aren't counted, often outweigh it.", "The gradient at Ir is less sure than the known error says.", "The remaining notes are on the crystal's structure and ground state.", "Against the structure on which the magnetic orders were first compared, the lowest one's relaxation shifts atoms by up to 0.10 Å.", "Without a U, the gap in r²SCAN of a compound with moments on an open d shell can be several times too narrow.", "By the formula's charges, its Ir has four 5d electrons, and in an octahedron spin–orbit coupling usually leaves such an ion with no moment (J = 0). So the real crystal may well have no moments on Ir, and no order of them. In our tests K₂OsBr₆ and Ba₂YIrO₆ kept their moments even with the coupling, though both are really non-magnetic (Warzanowski et al., doi:10.1103/PhysRevB.108.125120, 2023; and Hammerath et al., arXiv:1707.06027, 2017).", "We don't give the band gap with spin–orbit coupling, which is in doubt."]}, "run_times": {"this_property": ["r²SCAN single point with electric field gradients (32 atoms, 96 k-points, spin-polarised): 1.7 min on 16 vCPUs (Intel Xeon).", "r²SCAN single point (32 atoms, 96 k-points, spin-polarised): 83 s on 16 vCPUs (AMD EPYC).", "Together these used 49 vCPU-minutes."]}}